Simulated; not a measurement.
{"material": "amorphous Si₅₁Al₄₉ oxynitride with 47% N", "family": "silicate glasses and oxynitrides", "design": {"base": "Si", "second": "Al", "second_percent": 49, "third": null, "third_percent": 0, "fourth": null, "fourth_percent": 0, "nitrogen": 47}, "nominal_atomic_percent": {"Al": 20.24, "N": 27.59, "O": 31.11, "Si": 21.07}, "method": "One cell of this glass, which learned potentials quenched from the melt and DFT then relaxed. One cell's values scatter about the glass's. Springs kept the hot anions from pairing. So fast a quench leaves more disorder than a real glass has, and the composition may really crystallise or unmix. VASP then calculated the cells in r²SCAN+rVV10 at one k-point, without spin. A cell counts as relaxed if no force is over 0.15 eV/Å. A learned potential proposes how the ions follow a strain or a field, and directions in which it slides are pinned. That can leave one cell's modulus a fifth too high. The moduli are Voigt's averages, an upper bound. Neighbours are counted within 1.32 times the cation's usual distance to its three nearest anions, and their means are over the cations. The mean bond length averages each kind of bond's median. The formation energy is from the elements' crystals and molecules, whose runs had their own cutoff and k-meshes, with no correction. The electrons' responses are plain r²SCAN's. The spectrum is of independent electrons on a finer mesh, with the empty bands raised by HSE06's shift. Tauc's line is fitted where α is 30,000 to 200,000 per cm, and no gap is given where it ends well below the cells' lowest transitions. The index is at 633 nm, from ε∞ in a finite field, with that spectrum's dispersion.", "check_against_measurements": {"summary": "Against measurements on dense films and bulk glasses of oxides and oxynitrides, this method's mean error, and its root-mean-square error in a change, were: density 1% low and 5% (45 cases); Young's modulus 18% low and 21% (29 cases); index 1% high and 3% (34 cases); dielectric constant κ 3% low and 37% (76 cases); Tauc gap 13% low and 23% (31 cases, and 1 with no value). Over amorphous materials of all sorts, they were 1% high and 2% for 50 bond lengths, and 1% high and 13% for 53 coordination numbers. No formation energy or thermal conductivity was compared.", "properties": {"density": {"bar": "met", "least_change_taken_as_resolved": "12%"}, "Young's modulus": {"bar": "missed, with an error in a change of 21% (23% among films), against a bar of 11% and 64% for predicting no change", "least_change_taken_as_resolved": "26%"}, "refractive index": {"bar": "missed, with an error in a change of 4.1% among films, against a bar of 3.5% and 19% for predicting no change", "least_change_taken_as_resolved": "7%"}, "dielectric constant κ": {"bar": "missed, with an error in a change of 37% (45% among films), against a bar of 15% and 90% for predicting no change", "least_change_taken_as_resolved": "57%"}, "Tauc gap": {"bar": "missed, with an error in a change of 23%, against a bar of 9% and 39% for predicting no change", "least_change_taken_as_resolved": "26%"}, "mean bond length": {"bar": "missed, with an error in a change of 2.7% among films, against a bar of 2% and 22% for predicting no change", "least_change_taken_as_resolved": "4%"}, "mean coordination number": {"bar": "missed, with an error in a change of 13% (15% among films), against a bar of 10% and 69% for predicting no change", "least_change_taken_as_resolved": "17%"}}}, "atoms_in_the_cell": {"Al": 21, "N": 29, "O": 32, "Si": 22}, "density_g_per_cm3": 2.951, "youngs_modulus_gpa": 189.719, "mean_coordination": 4.186, "mean_bond_length_angstrom": 1.772, "formation_energy_ev_per_atom": -2.124, "bulk_modulus_gpa": 140.838, "shear_modulus_gpa": 74.371, "failures": [], "structure_from_the_learned_potential": {"cubic_cell_side_angstrom": 10.589, "positions_angstrom": {"Al": [[3.843, 4.493, 9.376], [8.828, 6.058, 0.835], [8.157, 7.201, 3.821], [5.227, 3.726, 6.355], [5.524, 0.194, 10.498], [8.178, 10.254, 4.638], [1.011, 0.223, 4.561], [1.086, 0.507, 7.434], [6.226, 1.529, 4.787], [0.421, 5.775, 6.443], [6.452, 8.177, 1.326], [4.758, 7.325, 3.194], [0.381, 6.094, 2.891], [2.751, 4.409, 6.244], [7.912, 1.662, 9.717], [10.47, 0.807, 0.578], [5.211, 10.495, 2.793], [0.373, 3.268, 7.884], [2.833, 9.966, 1.614], [6.096, 0.637, 7.37], [2.166, 8.461, 4.028]], "N": [[7.14, 1.88, 0.801], [9.926, 7.187, 6.901], [7.499, 0.845, 6.122], [2.943, 3.169, 2.53], [7.573, 5.652, 4.693], [2.161, 0.762, 5.917], [2.717, 5.794, 10.223], [9.334, 0.713, 2.018], [9.341, 0.505, 9.723], [2.254, 6.152, 6.286], [2.693, 8.443, 0.461], [9.07, 3.265, 5.426], [5.046, 6.934, 1.039], [3.576, 2.9, 10.335], [1.011, 2.22, 0.814], [8.806, 8.602, 4.834], [1.115, 3.724, 6.237], [6.943, 0.447, 3.42], [4.233, 0.718, 1.355], [0.39, 2.751, 3.486], [8.201, 3.139, 3.013], [9.722, 0.807, 4.66], [10.231, 9.906, 7.207], [0.84, 4.841, 1.643], [4.6, 10.222, 6.985], [5.352, 3.269, 2.293], [1.133, 4.013, 9.363], [6.658, 9.906, 1.097], [7.385, 4.814, 1.016]], "O": [[10.26, 6.158, 10.41], [1.587, 1.678, 8.663], [1.615, 7.252, 3.006], [8.313, 8.691, 8.647], [5.055, 1.927, 6.479], [0.037, 5.333, 4.544], [10.109, 1.803, 7.295], [1.366, 10.386, 0.472], [0.119, 8.734, 9.581], [3.732, 7.922, 4.831], [4.768, 9.487, 9.561], [6.42, 0.909, 9.041], [3.928, 3.791, 5.001], [9.748, 4.61, 7.53], [6.852, 4.628, 7.065], [5.454, 5.175, 9.642], [4.268, 5.669, 3.308], [9.274, 6.671, 2.49], [8.072, 3.193, 8.908], [4.249, 8.994, 2.641], [7.42, 7.119, 0.312], [6.409, 3.293, 4.949], [2.326, 9.641, 8.55], [6.566, 7.712, 3.083], [1.973, 10.107, 3.217], [7.147, 7.332, 6.852], [3.931, 4.115, 7.577], [4.607, 0.702, 4.425], [5.057, 6.028, 5.972], [8.126, 6.008, 8.767], [3.971, 7.75, 7.64], [0.893, 8.985, 5.158]], "Si": [[8.231, 4.535, 8.111], [3.672, 7.003, 6.227], [3.829, 0.701, 5.918], [3.5, 7.028, 0.378], [1.597, 9.159, 9.997], [7.849, 3.979, 4.467], [6.24, 5.831, 0.28], [0.098, 3.701, 4.899], [7.633, 0.536, 1.78], [8.487, 7.309, 7.828], [4.151, 4.08, 3.329], [1.298, 3.278, 2.1], [9.067, 1.648, 6.063], [1.895, 2.607, 9.995], [7.01, 3.32, 1.722], [4.035, 2.462, 1.364], [1.03, 5.265, 10.544], [9.592, 9.7, 8.801], [9.487, 1.906, 3.225], [3.953, 9.276, 8.203], [10.085, 8.652, 6.019], [6.685, 6.022, 6.082]]}}, "structure_relaxed_by_dft": {"cubic_cell_side_angstrom": 10.576, "positions_angstrom": {"Al": [[3.854, 4.483, 9.362], [8.822, 6.061, 0.825], [8.149, 7.197, 3.812], [5.22, 3.722, 6.348], [5.513, 0.197, 10.49], [8.173, 10.242, 4.635], [1.005, 0.214, 4.557], [1.088, 0.503, 7.427], [6.215, 1.524, 4.787], [0.415, 5.763, 6.451], [6.434, 8.168, 1.327], [4.75, 7.329, 3.214], [0.38, 6.097, 2.88], [2.747, 4.409, 6.237], [7.898, 1.657, 9.705], [10.465, 0.805, 0.579], [5.215, 10.482, 2.781], [0.366, 3.268, 7.874], [2.83, 9.948, 1.615], [6.085, 0.625, 7.364], [2.17, 8.448, 4.033]], "N": [[7.128, 1.876, 0.8], [9.9, 7.173, 6.9], [7.49, 0.84, 6.12], [2.944, 3.182, 2.518], [7.563, 5.651, 4.688], [2.152, 0.763, 5.907], [2.71, 5.774, 10.203], [9.326, 0.723, 2.017], [9.329, 0.502, 9.723], [2.242, 6.154, 6.277], [2.686, 8.42, 0.458], [9.06, 3.258, 5.414], [5.041, 6.918, 1.024], [3.578, 2.892, 10.313], [1.022, 2.214, 0.818], [8.802, 8.59, 4.825], [1.107, 3.735, 6.232], [6.941, 0.453, 3.425], [4.227, 0.717, 1.352], [0.395, 2.756, 3.485], [8.194, 3.145, 3.001], [9.712, 0.805, 4.655], [10.222, 9.891, 7.203], [0.828, 4.839, 1.632], [4.59, 10.199, 6.965], [5.351, 3.275, 2.276], [1.111, 3.995, 9.363], [6.64, 9.901, 1.112], [7.391, 4.806, 0.989]], "O": [[10.247, 6.161, 10.381], [1.586, 1.662, 8.658], [1.641, 7.232, 3.004], [8.29, 8.691, 8.636], [5.048, 1.922, 6.477], [0.037, 5.336, 4.528], [10.106, 1.801, 7.285], [1.368, 10.37, 0.475], [0.113, 8.72, 9.577], [3.741, 7.922, 4.838], [4.772, 9.476, 9.55], [6.409, 0.902, 9.035], [3.922, 3.789, 4.993], [9.726, 4.604, 7.52], [6.837, 4.612, 7.049], [5.458, 5.178, 9.613], [4.277, 5.672, 3.309], [9.267, 6.671, 2.482], [8.044, 3.178, 8.89], [4.241, 8.983, 2.636], [7.418, 7.125, 0.314], [6.4, 3.288, 4.94], [2.325, 9.626, 8.538], [6.553, 7.71, 3.092], [1.964, 10.09, 3.214], [7.12, 7.328, 6.85], [3.925, 4.112, 7.568], [4.602, 0.7, 4.416], [5.041, 6.008, 5.976], [8.097, 5.999, 8.763], [3.975, 7.728, 7.65], [0.897, 8.962, 5.16]], "Si": [[8.21, 4.526, 8.104], [3.663, 6.993, 6.233], [3.818, 0.699, 5.907], [3.494, 7.006, 0.371], [1.596, 9.14, 9.988], [7.841, 3.98, 4.459], [6.245, 5.833, 0.266], [0.099, 3.705, 4.893], [7.629, 0.537, 1.784], [8.463, 7.302, 7.826], [4.157, 4.079, 3.318], [1.295, 3.281, 2.096], [9.056, 1.645, 6.059], [1.898, 2.597, 9.982], [7.01, 3.321, 1.708], [4.033, 2.459, 1.355], [1.026, 5.261, 10.523], [9.58, 9.69, 8.795], [9.479, 1.915, 3.227], [3.953, 9.26, 8.194], [10.072, 8.636, 6.02], [6.67, 6.016, 6.074]]}}, "run_times": ["melt and quench on the learned potential PET-MAD-S 1.6 (with VASP's single points, to correct its pressure), 6 runs (99 to 104 atoms): 5,234 to 5,601 s each on 4 vCPUs (Intel Xeon).", "r²SCAN+rVV10 relaxation in VASP, 6 runs (99 to 104 atoms): 271 to 481 s each on 16 vCPUs (AMD EPYC).", "r²SCAN response to a field in VASP, 4 runs (99 to 104 atoms): 758 to 965 s each on 16 vCPUs (AMD EPYC).", "r²SCAN+rVV10 force constants in VASP, 4 runs (99 to 104 atoms): 463 to 754 s each on 16 vCPUs (AMD EPYC, Intel Xeon).", "r²SCAN+rVV10 elastic constants in VASP, 6 runs (99 to 104 atoms): 700 to 1,622 s each on 16 vCPUs (AMD EPYC).", "HSE06 levels in VASP, 4 runs (99 to 104 atoms): 129 to 225 s each on 16 vCPUs (AMD EPYC).", "r²SCAN optical spectrum in VASP, 4 runs (99 to 104 atoms): 483 to 590 s each on 16 vCPUs (AMD EPYC)."]}